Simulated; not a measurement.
{"film": "amorphous In–Zn oxide (In:Zn = 5:1)", "defect": "an oxygen vacancy", "method": "Plane-wave PAW DFT in VASP 6.6.1, with the potentials In_d, Ga_d_GW, Zn, O and H, at 450 eV, in a periodic amorphous cell of about 72 metal atoms, made self-consistent at the one k-point (¼, ¼, ¼). Each run begins with a rough one in PBEsol, which in a charged cell gives a BRMIX warning, as it starts from neutral atoms. Every run is a single point at a structure that r²SCAN relaxed in our DFT code, in a cell that a learned potential had quenched. A defect's structure is a minimum from a search about one site. It needn't be the lowest there, nor its charge the stable one. The cell has one defect for about 100 O, and a uniform background cancels any charge. Its O are matched to the perfect film's by the least movement, which also names any vacant site, and a distance from the defect is from the nearest of that site and its H. r²SCAN and LAK are meta-GGAs, and HSE06 is a screened hybrid. A quadrupole coupling, as NMR sees it, is C_Q = eQV_zz/h, where V_zz is the largest principal value in size of the electric field gradient at the nucleus, with the atoms at rest and no spin. η is that tensor's asymmetry, from 0 to 1, and near 1 the sign of C_Q means little. Q is 2.85783 for ²H, −25.58 for ¹⁷O, 772 for ¹¹⁵In, 107 for ⁷¹Ga and 122 for ⁶⁷Zn, in mb (Pyykkö, Mol. Phys. 116, 1328, 2018), the last good to 8%. The cores are frozen, so their polarisation is left out. The atoms described are any H, any hydroxyl's O, the nearest metal to any H on metal and, where electrons are trapped, the nearby metal or pair of metals whose spheres gain most s electrons in r²SCAN. Beside an H, those must also match the metals that hold the electrons in our DFT code. If that leaves no O or no metal, the most changed one is added, which is that within 4 Å whose 1s level the defect moves most, up or down. In, Ga and Zn count as bonded to O within 2.65, 2.35 and 2.5 Å, and to H within 2.45, 2.2 and 2.25, and H to O within 1.3.", "film's_making": "The film is modelled by 7 cubic, periodic and stoichiometric cells of 174 atoms, with no surface and no hydrogen of their own. A learned potential cooled each from a melt, at 30 K/ps from 1,900 to 700 K, at no pressure. Most compositions were cooled more slowly, but those like this one then tend to crystallise. 1 more of this film's cells was dropped for beginning to crystallise. r²SCAN relaxed the cells to zero pressure, though a cube keeps a shear stress of about 1 GPa, and aged them: it put a vacancy (neutral, and +2) or a proton at each O, or a hydride beside each metal atom, relaxed, undid that and relaxed again, and kept any form that was over 0.04 eV lower with no O–O or metal–metal bond. A wider search can still find lower ones. A sputtered or ALD film isn't made so, and its structure may differ.", "known_errors": "Against PySCF's r²SCAN with all electrons in 11 small molecules, the gradients at In, Ga and Zn were on average 10 to 12% too small with the usual potentials, and 2 to 4% with semicore ones, which free the next s and p shells. With either they were about 4% too small at O, and 3% too large at H. In four cells of amorphous InGaZnO₄, semicore potentials raised In's by 10%, Ga's by 9% and Zn's by 4%. No value here is corrected for that. In five defects' cells with the usual potentials, a cutoff of 600 eV or four k-points moved an element's in r²SCAN by under 1% on average. No larger cell was tried, and no second code has repeated a film.", "lab_check": "Against seven measured couplings of Zn, Ga and O in crystalline oxides and hydroxides, r²SCAN's median miss was 20%, which misses our bar of 15%, LAK's 20% and HSE06's 18%. r²SCAN's were 20 to 26% too small at three Ga, 43% at the one Zn, and up to 17% too large at three O. With semicore potentials, which we tried afterwards, its median miss was 18%. We found none at In or H, or in a film.", "series": "Quadrupole couplings: oxygen vacancies in amorphous In–Zn oxide (In:Zn = 5:1)", "cell": {"name": "cell 6, site 158", "atoms_with_no_defect": "In60 Zn12 O102", "side_Å": 13.24, "film's_density_g/cm³": 6.63}, "charge": "+2", "metals_about_the_vacant_site_in_the_perfect_film": "InZn2", "atoms_within_4_Å_of_the_defect_or_described_below,_by_their_numbers_in_this_cell,_xyz_in_Å": "the vacant site: 0.00 0.00 0.00; In 15: -0.19 1.50 1.57; Zn 62: -0.92 0.24 -2.08; Zn 61: 1.03 -2.16 0.68; O 129: 0.33 2.72 -0.02; O 131: 0.74 1.09 -2.47; O 130: 1.74 -2.02 -1.14; O 148: -1.81 -1.42 -1.92; O 114: -0.70 -2.66 1.21; O 125: -0.47 0.01 3.01; O 83: -2.14 1.68 -1.59; O 75: 1.97 1.63 1.89; In 54: 2.26 -0.41 -2.26; O 149: 3.18 0.61 -0.53; O 104: -2.31 1.89 1.74; O 166: 2.71 -1.71 1.49; In 30: 2.59 2.61 -0.10; In 56: -1.93 -3.16 -0.48; O 139: -3.74 -0.08 -0.08; In 49: 3.42 0.17 1.76; In 25: -0.89 3.49 -1.50", "nuclei": [{"nucleus": "¹⁷O of atom 129", "is": "the most changed O within 4 Å", "neighbours_(and_how_many_O_each_metal_has)": "In at 2.07 Å (5 O), In at 2.07 Å (6 O), In at 2.26 Å (6 O), In at 2.48 Å (6 O)", "from_the_defect_Å": 2.74, "in_the_perfect_film": "In at 2.08 Å (6 O), In at 2.09 Å (5 O), In at 2.12 Å (6 O), In at 2.53 Å (7 O)", "moved_from_there_Å": 0.6, "in_the_perfect_film_in_r²SCAN": {"C_Q_MHz": 3.2, "η": 0.1}, "C_Q_MHz": {"r²SCAN": 3.41, "LAK": 3.22, "HSE06": 3.54}, "η": {"r²SCAN": 0.61, "LAK": 0.6, "HSE06": 0.63}}, {"nucleus": "⁶⁷Zn of atom 61", "is": "the most changed metal within 4 Å", "neighbours": "O at 1.87, 1.92, 1.96 and 2.21 Å; nearest metal Zn at 2.60 Å", "from_the_defect_Å": 2.49, "in_the_perfect_film": "O at 1.91, 1.91, 1.97 and 2.01 Å; nearest metal Zn at 2.73 Å", "moved_from_there_Å": 0.57, "in_the_perfect_film_in_r²SCAN": {"C_Q_MHz": 18.6, "η": 0.33}, "C_Q_MHz": {"r²SCAN": 34.6, "LAK": 35.2, "HSE06": 35.3}, "η": {"r²SCAN": 0.82, "LAK": 0.8, "HSE06": 0.86}}], "other_atoms_within_4_Å": {"columns": "the atom (and its neighbours), its distance from the defect in Å, C_Q in MHz in the perfect film in r²SCAN, the same here in r²SCAN, LAK and HSE06, and η here in r²SCAN", "rows": ["In 15 (5 O, was 6 O) 2.18 -248 298 294 319 0.69", "Zn 62 (4 O) 2.29 39.0 39.2 39.9 39.8 0.48", "O 131 (In3Zn, was In4) 2.80 1.86 3.06 -2.93 3.10 0.96", "O 130 (In2Zn2) 2.90 -2.88 2.82 2.62 2.98 0.08", "O 148 (In3Zn) 3.00 -2.37 1.85 1.81 1.90 0.50", "O 114 (In3Zn) 3.00 -1.83 2.00 1.83 2.04 0.54", "O 125 (In3, was In4) 3.05 -1.84 -3.91 -3.62 -4.16 0.88", "O 83 (In3Zn) 3.15 0.72 1.68 1.59 1.72 0.74", "O 75 (In4) 3.18 -2.17 -2.15 -1.95 -2.37 0.47", "In 54 (6 O) 3.23 -293 -228 -226 -239 0.70", "O 149 (In4) 3.28 2.53 3.14 2.92 3.35 0.76", "O 104 (In4) 3.45 2.79 1.89 1.77 2.02 0.86", "O 166 (InZn3) 3.53 2.84 -3.13 -2.95 -3.34 0.75", "In 30 (6 O, was 7 O) 3.68 -272 -264 -263 -279 0.91", "In 56 (6 O) 3.73 -233 -243 -240 -257 0.55", "O 139 (In3, was In3Zn) 3.74 2.86 5.46 4.96 5.77 0.08", "In 49 (5 O) 3.85 150 200 199 210 0.15", "In 25 (6 O) 3.90 -291 334 333 349 0.77"]}, "run_times": ["r²SCAN ground state, with core levels and field gradients, in VASP, 2 runs (173 to 174 atoms): 397 to 717 s each on 16 vCPUs (AMD EPYC).", "LAK ground state, with core levels and field gradients, in VASP (173 atoms): 1,330 s on 16 vCPUs (AMD EPYC).", "HSE06 ground state, with core levels and field gradients, in VASP (173 atoms): 2,236 s on 16 vCPUs (AMD EPYC)."]}